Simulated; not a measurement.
{"material": "amorphous In₀.₆Hf₀.₄O₁.₇ on GaN", "family": "amorphous insulators on GaN and silicon carbide", "design": {"channel": "GaN", "host": "In", "guest": "Hf", "share": 0.4, "nitrogen": 0}, "what": "one periodic stack of amorphous In₀.₆Hf₀.₄O₁.₇ and GaN(0001), with two interfaces", "formula": "Ga120Hf17In26H18N120O82", "method": "Quenched from the melt with the learned potential PET-MAD, and partly relaxed in r²SCAN with the channel's inner planes held. The barriers use this stack's line-up, HSE06 edges for the channel, and dielectric-dependent PBE0 edges for the vibrating glass. The channel is two mirrored halves, whose backs are capped with hydrogen and face each other across a gap.", "check_against_measurements": {"summary": "Barriers for holes were compared with 18 photoemission values from three groups, mostly of simple oxides on GaN. A change of insulator within one group's values was 0.63 eV off, against 1.03 eV for predicting no change, but among the metal oxides alone it was hardly better than predicting no change. Barriers for electrons failed the same check (1.6 eV off, no better than no change), and oxynitrides, the interface's own dipole and the other properties are unchecked.", "properties": {"barrier for holes": {"bar": "missed, with an error in a change of 0.63 eV, where 0.5 was allowed and predicting no change gives 1.03", "least_change_taken_as_resolved": "0.65 eV"}}, "failed": {"barrier for electrons": "an error in a change of 1.63 eV, against a bar of 0.50 and 1.60 for predicting no change"}}, "known_limit": "Against 12 measured cases on GaN and SiC, ten of this method's conduction edges were within about 0.8 eV, as often high as low. MgO's was about 3 eV too low, and that of an oxide of Al and Ti 1.5 eV too high. So a change in the barrier for electrons between insulators was no better than predicting none.", "caveats": ["By our own rule, a cell is partly crystallised if its cations' strongest Bragg peak is over half a perfect crystal's. Glassy ones have 0.15 to 0.4 of it, and some lie between.", "The hybrid's gaps of these glasses can miss those of real films by about 2 eV either way. Silica's is 9.9 eV against a measured 8.9 (Afanas'ev and Stesmans, 2000), and MgO's barriers on GaN are 2.3 eV for holes and 0.1 for electrons, against a measured 1.2 and 2.8 (Supardan and colleagues, 2019)."], "quench_ps": 13.8, "partly_crystallised": false, "strongest_bragg_peak_of_the_cations": 0.279, "barriers_ev": {"electrons": -0.385, "holes": 0.999}, "r2scan_gap_at_one_k_point_ev": 2.208, "largest_force_left_ev_angstrom": 0.095, "structure_from_learned_potential": {"lattice_angstrom": [[9.567, 5.524, 0.0], [-9.567, 5.524, 0.0], [0.0, 0.0, 46.929]], "sites_fractional": [["Ga", 0.002, 0.5016, 0.5978], ["Ga", 0.1666, 0.8329, 0.5979], ["Ga", 0.0008, 0.0007, 0.5978], ["Ga", 0.1699, 0.3369, 0.5965], ["Ga", 0.3362, 0.6701, 0.5967], ["Ga", 0.3345, 0.1661, 0.598], ["Ga", 0.5012, 0.506, 0.5972], ["Ga", 0.6712, 0.837, 0.5965], ["Ga", 0.5063, 0.0027, 0.5985], ["Ga", 0.666, 0.3351, 0.5979], ["Ga", 0.8351, 0.6685, 0.5989], ["Ga", 0.8365, 0.1713, 0.5982], ["N", 0.1675, 0.6678, 0.5841], ["N", 0.3349, 0.9993, 0.5847], ["N", 0.1683, 0.167, 0.5845], ["N", 0.335, 0.5034, 0.5832], ["N", 0.5035, 0.8355, 0.5838], ["N", 0.4995, 0.3358, 0.5846], ["N", 0.671, 0.6687, 0.5838], ["N", 0.8364, 0.0052, 0.584], ["N", 0.67, 0.1709, 0.5842], ["N", 0.8348, 0.5023, 0.5849], ["N", 0.0013, 0.8343, 0.5844], ["N", 0.0022, 0.3368, 0.5837], ["Ga", 0.1666, 0.6667, 0.5425], ["Ga", 0.3335, 0.9997, 0.543], ["Ga", 0.1669, 0.1664, 0.5428], ["Ga", 0.3337, 0.5005, 0.5421], ["Ga", 0.5005, 0.8338, 0.5425], ["Ga", 0.4999, 0.3336, 0.5429], ["Ga", 0.6675, 0.6667, 0.5425], ["Ga", 0.8339, 0.0011, 0.5426], ["Ga", 0.6673, 0.1672, 0.5428], ["Ga", 0.8336, 0.5005, 0.543], ["Ga", 0.0001, 0.8333, 0.5428], ["Ga", 0.9999, 0.3338, 0.5425], ["N", 0.0, 0.5, 0.5289], ["N", 0.1667, 0.8333, 0.5289], ["N", 0.0, 0.0, 0.5289], ["N", 0.1667, 0.3333, 0.5289], ["N", 0.3333, 0.6667, 0.5289], ["N", 0.3333, 0.1667, 0.5289], ["N", 0.5, 0.5, 0.5289], ["N", 0.6667, 0.8333, 0.5289], ["N", 0.5, 0.0, 0.5289], ["N", 0.6667, 0.3333, 0.5289], ["N", 0.8333, 0.6667, 0.5289], ["N", 0.8333, 0.1667, 0.5289], ["Ga", 0.0, 0.5, 0.4872], ["Ga", 0.1667, 0.8333, 0.4872], ["Ga", 0.0, 0.0, 0.4872], ["Ga", 0.1667, 0.3333, 0.4872], ["Ga", 0.3333, 0.6667, 0.4872], ["Ga", 0.3333, 0.1667, 0.4872], ["Ga", 0.5, 0.5, 0.4872], ["Ga", 0.6667, 0.8333, 0.4872], ["Ga", 0.5, 0.0, 0.4872], ["Ga", 0.6667, 0.3333, 0.4872], ["Ga", 0.8333, 0.6667, 0.4872], ["Ga", 0.8333, 0.1667, 0.4872], ["N", 0.1667, 0.6667, 0.4735], ["N", 0.3333, 1.0, 0.4735], ["N", 0.1667, 0.1667, 0.4735], ["N", 0.3333, 0.5, 0.4735], ["N", 0.5, 0.8333, 0.4735], ["N", 0.5, 0.3333, 0.4735], ["N", 0.6667, 0.6667, 0.4735], ["N", 0.8333, 1.0, 0.4735], ["N", 0.6667, 0.1667, 0.4735], ["N", 0.8333, 0.5, 0.4735], ["N", 0.0, 0.8333, 0.4735], ["N", 1.0, 0.3333, 0.4735], ["Ga", 0.1667, 0.6667, 0.4318], ["Ga", 0.3333, 1.0, 0.4318], ["Ga", 0.1667, 0.1667, 0.4318], ["Ga", 0.3333, 0.5, 0.4318], ["Ga", 0.5, 0.8333, 0.4318], ["Ga", 0.5, 0.3333, 0.4318], ["Ga", 0.6667, 0.6667, 0.4318], ["Ga", 0.8333, 1.0, 0.4318], ["Ga", 0.6667, 0.1667, 0.4318], ["Ga", 0.8333, 0.5, 0.4318], ["Ga", 0.0, 0.8333, 0.4318], ["Ga", 1.0, 0.3333, 0.4318], ["N", 0.0, 0.5, 0.4182], ["N", 0.1667, 0.8333, 0.4182], ["N", 0.0, 0.0, 0.4182], ["N", 0.1667, 0.3333, 0.4182], ["N", 0.3333, 0.6667, 0.4182], ["N", 0.3333, 0.1667, 0.4182], ["N", 0.5, 0.5, 0.4182], ["N", 0.6667, 0.8333, 0.4182], ["N", 0.5, 0.0, 0.4182], ["N", 0.6667, 0.3333, 0.4182], ["N", 0.8333, 0.6667, 0.4182], ["N", 0.8333, 0.1667, 0.4182], ["Ga", 0.0, 0.5, 0.3765], ["Ga", 0.1667, 0.8333, 0.3765], ["Ga", 0.0, 0.0, 0.3765], ["Ga", 0.1667, 0.3333, 0.3765], ["Ga", 0.3333, 0.6667, 0.3765], ["Ga", 0.3333, 0.1667, 0.3765], ["Ga", 0.5, 0.5, 0.3765], ["Ga", 0.6667, 0.8333, 0.3765], ["Ga", 0.5, 0.0, 0.3765], ["Ga", 0.6667, 0.3333, 0.3765], ["Ga", 0.8333, 0.6667, 0.3765], ["Ga", 0.8333, 0.1667, 0.3765], ["N", 0.1667, 0.6667, 0.3629], ["N", 0.3333, 1.0, 0.3629], ["N", 0.1667, 0.1667, 0.3629], ["N", 0.3333, 0.5, 0.3629], ["N", 0.5, 0.8333, 0.3629], ["N", 0.5, 0.3333, 0.3629], ["N", 0.6667, 0.6667, 0.3629], ["N", 0.8333, 1.0, 0.3629], ["N", 0.6667, 0.1667, 0.3629], ["N", 0.8333, 0.5, 0.3629], ["N", 0.0, 0.8333, 0.3629], ["N", 1.0, 0.3333, 0.3629], ["H", 0.3333, 1.0, 0.3411], ["H", 0.1667, 0.1667, 0.3411], ["H", 0.3333, 0.5, 0.3411], ["H", 0.5, 0.8333, 0.3411], ["H", 0.6667, 0.6667, 0.3411], ["H", 0.6667, 0.1667, 0.3411], ["H", 0.8333, 0.5, 0.3411], ["H", 0.0, 0.8333, 0.3411], ["H", 1.0, 0.3333, 0.3411], ["Ga", 0.0007, 0.4992, 0.9994], ["Ga", 0.1689, 0.8335, 0.0006], ["Ga", 0.0024, 0.9994, 0.0001], ["Ga", 0.1649, 0.3327, 0.0004], ["Ga", 0.3353, 0.668, 0.0008], ["Ga", 0.3365, 0.1687, 0.0009], ["Ga", 0.5018, 0.4992, 0.0009], ["Ga", 0.6643, 0.8323, 0.9997], ["Ga", 0.5004, 0.999, 0.9989], ["Ga", 0.667, 0.3329, 0.9999], ["Ga", 0.8343, 0.6641, 0.0], ["Ga", 0.8347, 0.1666, 0.9991], ["N", 0.1672, 0.6657, 0.0136], ["N", 0.336, 0.001, 0.0137], ["N", 0.1676, 0.1665, 0.0136], ["N", 0.3342, 0.5001, 0.0137], ["N", 0.5008, 0.8342, 0.014], ["N", 0.5023, 0.3336, 0.0145], ["N", 0.6681, 0.6672, 0.0135], ["N", 0.8342, 0.9986, 0.0128], ["N", 0.6666, 0.1658, 0.013], ["N", 0.8339, 0.4983, 0.0134], ["N", 0.0008, 0.8318, 0.0138], ["N", 0.9989, 0.3332, 0.014], ["Ga", 0.1665, 0.6662, 0.0552], ["Ga", 0.3343, 0.0001, 0.0552], ["Ga", 0.1667, 0.1666, 0.0552], ["Ga", 0.3334, 0.5, 0.0552], ["Ga", 0.5004, 0.8338, 0.0553], ["Ga", 0.5006, 0.3333, 0.0556], ["Ga", 0.6671, 0.667, 0.0551], ["Ga", 0.8335, 1.0, 0.0548], ["Ga", 0.6667, 0.1665, 0.0547], ["Ga", 0.8335, 0.4996, 0.0551], ["Ga", 0.0001, 0.8331, 0.0552], ["Ga", 0.9996, 0.3333, 0.0551], ["N", 0.0, 0.5, 0.069], ["N", 0.1667, 0.8333, 0.069], ["N", 0.0, 0.0, 0.069], ["N", 0.1667, 0.3333, 0.069], ["N", 0.3333, 0.6667, 0.069], ["N", 0.3333, 0.1667, 0.069], ["N", 0.5, 0.5, 0.069], ["N", 0.6667, 0.8333, 0.069], ["N", 0.5, 0.0, 0.069], ["N", 0.6667, 0.3333, 0.069], ["N", 0.8333, 0.6667, 0.069], ["N", 0.8333, 0.1667, 0.069], ["Ga", 0.0, 0.5, 0.1107], ["Ga", 0.1667, 0.8333, 0.1107], ["Ga", 0.0, 0.0, 0.1107], ["Ga", 0.1667, 0.3333, 0.1107], ["Ga", 0.3333, 0.6667, 0.1107], ["Ga", 0.3333, 0.1667, 0.1107], ["Ga", 0.5, 0.5, 0.1107], ["Ga", 0.6667, 0.8333, 0.1107], ["Ga", 0.5, 0.0, 0.1107], ["Ga", 0.6667, 0.3333, 0.1107], ["Ga", 0.8333, 0.6667, 0.1107], ["Ga", 0.8333, 0.1667, 0.1107], ["N", 0.1667, 0.6667, 0.1243], ["N", 0.3333, 1.0, 0.1243], ["N", 0.1667, 0.1667, 0.1243], ["N", 0.3333, 0.5, 0.1243], ["N", 0.5, 0.8333, 0.1243], ["N", 0.5, 0.3333, 0.1243], ["N", 0.6667, 0.6667, 0.1243], ["N", 0.8333, 1.0, 0.1243], ["N", 0.6667, 0.1667, 0.1243], ["N", 0.8333, 0.5, 0.1243], ["N", 0.0, 0.8333, 0.1243], ["N", 1.0, 0.3333, 0.1243], ["Ga", 0.1667, 0.6667, 0.166], ["Ga", 0.3333, 1.0, 0.166], ["Ga", 0.1667, 0.1667, 0.166], ["Ga", 0.3333, 0.5, 0.166], ["Ga", 0.5, 0.8333, 0.166], ["Ga", 0.5, 0.3333, 0.166], ["Ga", 0.6667, 0.6667, 0.166], ["Ga", 0.8333, 1.0, 0.166], ["Ga", 0.6667, 0.1667, 0.166], ["Ga", 0.8333, 0.5, 0.166], ["Ga", 0.0, 0.8333, 0.166], ["Ga", 1.0, 0.3333, 0.166], ["N", 0.0, 0.5, 0.1797], ["N", 0.1667, 0.8333, 0.1797], ["N", 0.0, 0.0, 0.1797], ["N", 0.1667, 0.3333, 0.1797], ["N", 0.3333, 0.6667, 0.1797], ["N", 0.3333, 0.1667, 0.1797], ["N", 0.5, 0.5, 0.1797], ["N", 0.6667, 0.8333, 0.1797], ["N", 0.5, 0.0, 0.1797], ["N", 0.6667, 0.3333, 0.1797], ["N", 0.8333, 0.6667, 0.1797], ["N", 0.8333, 0.1667, 0.1797], ["Ga", 0.0, 0.5, 0.2214], ["Ga", 0.1667, 0.8333, 0.2214], ["Ga", 0.0, 0.0, 0.2214], ["Ga", 0.1667, 0.3333, 0.2214], ["Ga", 0.3333, 0.6667, 0.2214], ["Ga", 0.3333, 0.1667, 0.2214], ["Ga", 0.5, 0.5, 0.2214], ["Ga", 0.6667, 0.8333, 0.2214], ["Ga", 0.5, 0.0, 0.2214], ["Ga", 0.6667, 0.3333, 0.2214], ["Ga", 0.8333, 0.6667, 0.2214], ["Ga", 0.8333, 0.1667, 0.2214], ["N", 0.1667, 0.6667, 0.235], ["N", 0.3333, 1.0, 0.235], ["N", 0.1667, 0.1667, 0.235], ["N", 0.3333, 0.5, 0.235], ["N", 0.5, 0.8333, 0.235], ["N", 0.5, 0.3333, 0.235], ["N", 0.6667, 0.6667, 0.235], ["N", 0.8333, 1.0, 0.235], ["N", 0.6667, 0.1667, 0.235], ["N", 0.8333, 0.5, 0.235], ["N", 0.0, 0.8333, 0.235], ["N", 1.0, 0.3333, 0.235], ["H", 0.3333, 1.0, 0.2567], ["H", 0.1667, 0.1667, 0.2567], ["H", 0.3333, 0.5, 0.2567], ["H", 0.5, 0.8333, 0.2567], ["H", 0.6667, 0.6667, 0.2567], ["H", 0.6667, 0.1667, 0.2567], ["H", 0.8333, 0.5, 0.2567], ["H", 0.0, 0.8333, 0.2567], ["H", 1.0, 0.3333, 0.2567], ["O", 0.9832, 0.9918, 0.637], ["In", 0.3499, 0.9843, 0.6556], ["O", 0.1996, 0.0312, 0.8968], ["O", 0.7096, 0.2028, 0.698], ["O", 0.8372, 0.1733, 0.9604], ["In", 0.1684, 0.6754, 0.9363], ["Hf", 0.8309, 0.837, 0.6628], ["O", 0.6558, 0.4895, 0.9111], ["O", 0.4271, 0.7726, 0.8499], ["O", 0.009, 0.9866, 0.9603], ["Hf", 0.3118, 0.6125, 0.8776], ["In", 0.1873, 0.0046, 0.9402], ["In", 0.3339, 0.496, 0.9403], ["O", 0.4046, 0.2752, 0.8643], ["O", 0.7035, 0.9393, 0.8448], ["Hf", 0.2982, 0.5376, 0.7694], ["Hf", 0.688, 0.017, 0.7068], ["O", 0.683, 0.825, 0.6353], ["Hf", 0.1902, 0.015, 0.817], ["O", 0.4612, 0.5623, 0.8571], ["In", 0.8424, 0.5154, 0.9317], ["O", 0.0578, 0.3492, 0.6903], ["O", 0.2235, 0.38, 0.8021], ["O", 0.3359, 0.6711, 0.6362], ["O", 0.4797, 0.659, 0.9097], ["O", 0.1696, 0.3402, 0.6354], ["O", 0.1629, 0.6556, 0.6876], ["O", 0.6133, 0.0306, 0.7953], ["O", 0.2271, 0.651, 0.7449], ["O", 0.1144, 0.1219, 0.7372], ["In", 0.1176, 0.7975, 0.8746], ["O", 0.1885, 0.8431, 0.9615], ["O", 0.3468, 0.1596, 0.6377], ["O", 0.3636, 0.204, 0.8056], ["O", 0.0173, 0.6993, 0.9116], ["O", 0.2901, 0.9573, 0.8501], ["O", 0.4896, 0.4767, 0.9619], ["In", 0.8212, 0.0204, 0.8832], ["O", 0.8399, 0.3388, 0.9144], ["Hf", 0.2112, 0.3225, 0.7166], ["Hf", 0.8575, 0.765, 0.8122], ["O", 0.6029, 0.1567, 0.8508], ["O", 0.8077, 0.5822, 0.7954], ["O", 0.5155, 0.9898, 0.9596], ["Hf", 0.3555, 0.3613, 0.8296], ["O", 0.3461, 0.6789, 0.9609], ["In", 0.4718, 0.0759, 0.7755], ["O", 0.2847, 0.9194, 0.7928], ["O", 0.0128, 0.1571, 0.906], ["O", 0.7786, 0.0015, 0.743], ["In", 0.3423, 0.8062, 0.716], ["In", 0.001, 0.3159, 0.9328], ["O", 0.1627, 0.8229, 0.638], ["Hf", 0.4412, 0.1226, 0.8722], ["In", 0.5939, 0.4478, 0.7782], ["In", 0.6998, 0.377, 0.7209], ["O", 0.3323, 0.3328, 0.914], ["O", 0.7142, 0.8083, 0.7949], ["Hf", 0.049, 0.3393, 0.8267], ["O", 0.7279, 0.7022, 0.8453], ["Hf", 0.5365, 0.5638, 0.7178], ["O", 0.5147, 0.8536, 0.6893], ["O", 0.832, 0.6606, 0.9606], ["Hf", 0.0061, 0.6724, 0.6641], ["In", 0.5047, 0.6964, 0.6597], ["O", 0.1854, 0.1845, 0.6841], ["Hf", 0.5087, 0.8406, 0.9321], ["In", 0.597, 0.867, 0.768], ["In", 0.9624, 0.0773, 0.7677], ["In", 0.6368, 0.6303, 0.8861], ["In", 0.0161, 0.1726, 0.6593], ["O", 0.1211, 0.3826, 0.7462], ["O", 0.8804, 0.4382, 0.7462], ["O", 0.1787, 0.5035, 0.9131], ["In", 0.4875, 0.3485, 0.6562], ["O", 0.1593, 0.3431, 0.9617], ["O", 0.657, 0.9978, 0.9095], ["O", 0.4206, 0.716, 0.796], ["O", 0.5028, 0.5186, 0.8051], ["O", 0.0153, 0.9465, 0.7913], ["O", 0.9822, 0.8186, 0.6876], ["Hf", 0.5667, 0.735, 0.829], ["O", 0.1299, 0.5479, 0.8], ["O", 0.8011, 0.83, 0.8996], ["O", 0.1539, 0.144, 0.8425], ["O", 0.0027, 0.5094, 0.6381], ["O", 0.8415, 0.0081, 0.6844], ["O", 0.911, 0.1987, 0.8559], ["O", 0.5025, 0.1713, 0.9129], ["O", 0.4913, 0.6809, 0.7442], ["O", 0.0033, 0.5098, 0.9598], ["O", 0.8596, 0.6879, 0.6388], ["O", 0.6586, 0.3357, 0.9599], ["In", 0.8089, 0.3221, 0.6603], ["O", 0.3709, 0.4172, 0.7451], ["Hf", 0.1873, 0.2106, 0.8842], ["O", 0.0301, 0.8202, 0.8364], ["In", 0.1359, 0.0028, 0.7056], ["O", 0.5109, 0.9671, 0.74], ["O", 0.4976, 0.5172, 0.6364], ["O", 0.662, 0.3455, 0.6373], ["O", 0.8729, 0.4951, 0.6887], ["O", 0.5202, 0.0053, 0.637], ["In", 0.8283, 0.828, 0.9422], ["Hf", 0.7396, 0.13, 0.8285], ["Hf", 0.4956, 0.3315, 0.9347], ["O", 0.1608, 0.6427, 0.8573], ["O", 0.6533, 0.8223, 0.96], ["O", 0.5328, 0.3811, 0.6981], ["O", 0.3465, 0.1732, 0.9615], ["O", 0.2968, 0.9616, 0.6987], ["O", 0.5841, 0.2742, 0.76], ["O", 0.3355, 0.7905, 0.9069], ["In", 0.9256, 0.4879, 0.7878], ["O", 0.2066, 0.3908, 0.8596], ["O", 0.3523, 0.5081, 0.6912], ["In", 0.2739, 0.7567, 0.8194], ["O", 0.6621, 0.7015, 0.6875], ["In", 0.674, 0.1682, 0.9354], ["In", 0.0483, 0.4979, 0.7205], ["In", 0.1872, 0.5054, 0.6599], ["O", 0.8561, 0.1928, 0.6375], ["O", 0.9323, 0.1756, 0.8006], ["O", 0.6799, 0.5482, 0.7402], ["O", 0.8666, 0.3491, 0.8205]]}, "structure_after_r2scan": {"lattice_angstrom": [[9.567, 5.524, 0.0], [-9.567, 5.524, 0.0], [0.0, 0.0, 46.929]], "sites_fractional": [["Ga", 0.999, 0.4991, 0.5977], ["Ga", 0.1639, 0.8302, 0.5978], ["Ga", 0.998, 0.998, 0.5979], ["Ga", 0.1673, 0.3344, 0.5966], ["Ga", 0.3333, 0.6677, 0.5968], ["Ga", 0.3318, 0.1631, 0.5981], ["Ga", 0.4987, 0.5035, 0.5974], ["Ga", 0.6683, 0.8345, 0.5965], ["Ga", 0.5038, 0.0005, 0.5984], ["Ga", 0.663, 0.333, 0.5981], ["Ga", 0.8324, 0.6662, 0.5987], ["Ga", 0.8338, 0.1691, 0.598], ["N", 0.165, 0.6655, 0.5841], ["N", 0.3323, 0.9968, 0.5847], ["N", 0.1658, 0.1646, 0.5847], ["N", 0.3327, 0.5013, 0.5833], ["N", 0.501, 0.8332, 0.5839], ["N", 0.4968, 0.3334, 0.5847], ["N", 0.6685, 0.6665, 0.5839], ["N", 0.8339, 0.0029, 0.584], ["N", 0.6676, 0.1691, 0.5843], ["N", 0.832, 0.5, 0.5849], ["N", 0.9989, 0.8322, 0.5844], ["N", 0.9998, 0.3348, 0.5836], ["Ga", 0.1664, 0.6665, 0.5425], ["Ga", 0.3333, 0.9994, 0.543], ["Ga", 0.1667, 0.1662, 0.5428], ["Ga", 0.3334, 0.5002, 0.5422], ["Ga", 0.5002, 0.8336, 0.5425], ["Ga", 0.4996, 0.3334, 0.5429], ["Ga", 0.6673, 0.6665, 0.5425], ["Ga", 0.8336, 0.0009, 0.5426], ["Ga", 0.667, 0.167, 0.5428], ["Ga", 0.8331, 0.5002, 0.543], ["Ga", 0.9998, 0.8331, 0.5428], ["Ga", 0.9998, 0.3336, 0.5424], ["N", 0.0, 0.5, 0.5289], ["N", 0.1667, 0.8333, 0.5289], ["N", 0.0, 0.0, 0.5289], ["N", 0.1667, 0.3333, 0.5289], ["N", 0.3333, 0.6667, 0.5289], ["N", 0.3333, 0.1667, 0.5289], ["N", 0.5, 0.5, 0.5289], ["N", 0.6667, 0.8333, 0.5289], ["N", 0.5, 0.0, 0.5289], ["N", 0.6667, 0.3333, 0.5289], ["N", 0.8333, 0.6667, 0.5289], ["N", 0.8333, 0.1667, 0.5289], ["Ga", 0.0, 0.5, 0.4872], ["Ga", 0.1667, 0.8333, 0.4872], ["Ga", 0.0, 0.0, 0.4872], ["Ga", 0.1667, 0.3333, 0.4872], ["Ga", 0.3333, 0.6667, 0.4872], ["Ga", 0.3333, 0.1667, 0.4872], ["Ga", 0.5, 0.5, 0.4872], ["Ga", 0.6667, 0.8333, 0.4872], ["Ga", 0.5, 0.0, 0.4872], ["Ga", 0.6667, 0.3333, 0.4872], ["Ga", 0.8333, 0.6667, 0.4872], ["Ga", 0.8333, 0.1667, 0.4872], ["N", 0.1667, 0.6667, 0.4735], ["N", 0.3333, 1.0, 0.4735], ["N", 0.1667, 0.1667, 0.4735], ["N", 0.3333, 0.5, 0.4735], ["N", 0.5, 0.8333, 0.4735], ["N", 0.5, 0.3333, 0.4735], ["N", 0.6667, 0.6667, 0.4735], ["N", 0.8333, 1.0, 0.4735], ["N", 0.6667, 0.1667, 0.4735], ["N", 0.8333, 0.5, 0.4735], ["N", 0.0, 0.8333, 0.4735], ["N", 1.0, 0.3333, 0.4735], ["Ga", 0.1667, 0.6667, 0.4318], ["Ga", 0.3333, 1.0, 0.4318], ["Ga", 0.1667, 0.1667, 0.4318], ["Ga", 0.3333, 0.5, 0.4318], ["Ga", 0.5, 0.8333, 0.4318], ["Ga", 0.5, 0.3333, 0.4318], ["Ga", 0.6667, 0.6667, 0.4318], ["Ga", 0.8333, 1.0, 0.4318], ["Ga", 0.6667, 0.1667, 0.4318], ["Ga", 0.8333, 0.5, 0.4318], ["Ga", 0.0, 0.8333, 0.4318], ["Ga", 1.0, 0.3333, 0.4318], ["N", 0.0, 0.5, 0.4182], ["N", 0.1667, 0.8333, 0.4182], ["N", 0.0, 0.0, 0.4182], ["N", 0.1667, 0.3333, 0.4182], ["N", 0.3333, 0.6667, 0.4182], ["N", 0.3333, 0.1667, 0.4182], ["N", 0.5, 0.5, 0.4182], ["N", 0.6667, 0.8333, 0.4182], ["N", 0.5, 0.0, 0.4182], ["N", 0.6667, 0.3333, 0.4182], ["N", 0.8333, 0.6667, 0.4182], ["N", 0.8333, 0.1667, 0.4182], ["Ga", 0.0, 0.5, 0.3765], ["Ga", 0.1667, 0.8333, 0.3765], ["Ga", 0.0, 0.0, 0.3765], ["Ga", 0.1667, 0.3333, 0.3765], ["Ga", 0.3333, 0.6667, 0.3765], ["Ga", 0.3333, 0.1667, 0.3765], ["Ga", 0.5, 0.5, 0.3765], ["Ga", 0.6667, 0.8333, 0.3765], ["Ga", 0.5, 0.0, 0.3765], ["Ga", 0.6667, 0.3333, 0.3765], ["Ga", 0.8333, 0.6667, 0.3765], ["Ga", 0.8333, 0.1667, 0.3765], ["N", 0.1667, 0.6667, 0.3629], ["N", 0.3333, 1.0, 0.3629], ["N", 0.1667, 0.1667, 0.3629], ["N", 0.3333, 0.5, 0.3629], ["N", 0.5, 0.8333, 0.3629], ["N", 0.5, 0.3333, 0.3629], ["N", 0.6667, 0.6667, 0.3629], ["N", 0.8333, 1.0, 0.3629], ["N", 0.6667, 0.1667, 0.3629], ["N", 0.8333, 0.5, 0.3629], ["N", 0.0, 0.8333, 0.3629], ["N", 1.0, 0.3333, 0.3629], ["H", 0.3333, 1.0, 0.3411], ["H", 0.1667, 0.1667, 0.3411], ["H", 0.3333, 0.5, 0.3411], ["H", 0.5, 0.8333, 0.3411], ["H", 0.6667, 0.6667, 0.3411], ["H", 0.6667, 0.1667, 0.3411], ["H", 0.8333, 0.5, 0.3411], ["H", 0.0, 0.8333, 0.3411], ["H", 1.0, 0.3333, 0.3411], ["Ga", 0.0003, 0.4996, 0.9996], ["Ga", 0.1686, 0.8342, 0.0009], ["Ga", 0.0019, 0.9999, 0.0003], ["Ga", 0.1645, 0.3332, 0.0005], ["Ga", 0.3351, 0.6686, 0.001], ["Ga", 0.3363, 0.1692, 0.001], ["Ga", 0.5016, 0.4997, 0.001], ["Ga", 0.6636, 0.8326, 0.9999], ["Ga", 0.5001, 0.9994, 0.9991], ["Ga", 0.6668, 0.3335, 0.0], ["Ga", 0.8341, 0.6646, 0.0002], ["Ga", 0.8343, 0.1671, 0.9993], ["N", 0.1671, 0.6662, 0.0136], ["N", 0.3359, 0.0016, 0.0138], ["N", 0.1674, 0.167, 0.0136], ["N", 0.3342, 0.5007, 0.0137], ["N", 0.5005, 0.8347, 0.0141], ["N", 0.5021, 0.3341, 0.0144], ["N", 0.6679, 0.6677, 0.0135], ["N", 0.8336, 0.999, 0.0129], ["N", 0.6664, 0.1663, 0.0131], ["N", 0.8337, 0.4988, 0.0135], ["N", 0.0006, 0.8324, 0.0139], ["N", 0.9987, 0.3337, 0.014], ["Ga", 0.1665, 0.6663, 0.0553], ["Ga", 0.3343, 0.0003, 0.0553], ["Ga", 0.1667, 0.1667, 0.0553], ["Ga", 0.3334, 0.5001, 0.0553], ["Ga", 0.5003, 0.834, 0.0554], ["Ga", 0.5006, 0.3334, 0.0556], ["Ga", 0.667, 0.6671, 0.0551], ["Ga", 0.8333, 0.0, 0.0548], ["Ga", 0.6666, 0.1665, 0.0548], ["Ga", 0.8334, 0.4997, 0.0551], ["Ga", 1.0, 0.8331, 0.0553], ["Ga", 0.9995, 0.3334, 0.0552], ["N", 0.0, 0.5, 0.069], ["N", 0.1667, 0.8333, 0.069], ["N", 0.0, 0.0, 0.069], ["N", 0.1667, 0.3333, 0.069], ["N", 0.3333, 0.6667, 0.069], ["N", 0.3333, 0.1667, 0.069], ["N", 0.5, 0.5, 0.069], ["N", 0.6667, 0.8333, 0.069], ["N", 0.5, 0.0, 0.069], ["N", 0.6667, 0.3333, 0.069], ["N", 0.8333, 0.6667, 0.069], ["N", 0.8333, 0.1667, 0.069], ["Ga", 0.0, 0.5, 0.1107], ["Ga", 0.1667, 0.8333, 0.1107], ["Ga", 0.0, 0.0, 0.1107], ["Ga", 0.1667, 0.3333, 0.1107], ["Ga", 0.3333, 0.6667, 0.1107], ["Ga", 0.3333, 0.1667, 0.1107], ["Ga", 0.5, 0.5, 0.1107], ["Ga", 0.6667, 0.8333, 0.1107], ["Ga", 0.5, 0.0, 0.1107], ["Ga", 0.6667, 0.3333, 0.1107], ["Ga", 0.8333, 0.6667, 0.1107], ["Ga", 0.8333, 0.1667, 0.1107], ["N", 0.1667, 0.6667, 0.1243], ["N", 0.3333, 1.0, 0.1243], ["N", 0.1667, 0.1667, 0.1243], ["N", 0.3333, 0.5, 0.1243], ["N", 0.5, 0.8333, 0.1243], ["N", 0.5, 0.3333, 0.1243], ["N", 0.6667, 0.6667, 0.1243], ["N", 0.8333, 1.0, 0.1243], ["N", 0.6667, 0.1667, 0.1243], ["N", 0.8333, 0.5, 0.1243], ["N", 0.0, 0.8333, 0.1243], ["N", 1.0, 0.3333, 0.1243], ["Ga", 0.1667, 0.6667, 0.166], ["Ga", 0.3333, 1.0, 0.166], ["Ga", 0.1667, 0.1667, 0.166], ["Ga", 0.3333, 0.5, 0.166], ["Ga", 0.5, 0.8333, 0.166], ["Ga", 0.5, 0.3333, 0.166], ["Ga", 0.6667, 0.6667, 0.166], ["Ga", 0.8333, 1.0, 0.166], ["Ga", 0.6667, 0.1667, 0.166], ["Ga", 0.8333, 0.5, 0.166], ["Ga", 0.0, 0.8333, 0.166], ["Ga", 1.0, 0.3333, 0.166], ["N", 0.0, 0.5, 0.1797], ["N", 0.1667, 0.8333, 0.1797], ["N", 0.0, 0.0, 0.1797], ["N", 0.1667, 0.3333, 0.1797], ["N", 0.3333, 0.6667, 0.1797], ["N", 0.3333, 0.1667, 0.1797], ["N", 0.5, 0.5, 0.1797], ["N", 0.6667, 0.8333, 0.1797], ["N", 0.5, 0.0, 0.1797], ["N", 0.6667, 0.3333, 0.1797], ["N", 0.8333, 0.6667, 0.1797], ["N", 0.8333, 0.1667, 0.1797], ["Ga", 0.0, 0.5, 0.2214], ["Ga", 0.1667, 0.8333, 0.2214], ["Ga", 0.0, 0.0, 0.2214], ["Ga", 0.1667, 0.3333, 0.2214], ["Ga", 0.3333, 0.6667, 0.2214], ["Ga", 0.3333, 0.1667, 0.2214], ["Ga", 0.5, 0.5, 0.2214], ["Ga", 0.6667, 0.8333, 0.2214], ["Ga", 0.5, 0.0, 0.2214], ["Ga", 0.6667, 0.3333, 0.2214], ["Ga", 0.8333, 0.6667, 0.2214], ["Ga", 0.8333, 0.1667, 0.2214], ["N", 0.1667, 0.6667, 0.235], ["N", 0.3333, 1.0, 0.235], ["N", 0.1667, 0.1667, 0.235], ["N", 0.3333, 0.5, 0.235], ["N", 0.5, 0.8333, 0.235], ["N", 0.5, 0.3333, 0.235], ["N", 0.6667, 0.6667, 0.235], ["N", 0.8333, 1.0, 0.235], ["N", 0.6667, 0.1667, 0.235], ["N", 0.8333, 0.5, 0.235], ["N", 0.0, 0.8333, 0.235], ["N", 1.0, 0.3333, 0.235], ["H", 0.3333, 1.0, 0.2567], ["H", 0.1667, 0.1667, 0.2567], ["H", 0.3333, 0.5, 0.2567], ["H", 0.5, 0.8333, 0.2567], ["H", 0.6667, 0.6667, 0.2567], ["H", 0.6667, 0.1667, 0.2567], ["H", 0.8333, 0.5, 0.2567], ["H", 0.0, 0.8333, 0.2567], ["H", 1.0, 0.3333, 0.2567], ["O", 0.9757, 0.9859, 0.6371], ["In", 0.3452, 0.9775, 0.6559], ["O", 0.1967, 0.0316, 0.8971], ["O", 0.7032, 0.1982, 0.6982], ["O", 0.8365, 0.1741, 0.9605], ["In", 0.1681, 0.6766, 0.9367], ["Hf", 0.8232, 0.8313, 0.6629], ["O", 0.6549, 0.4893, 0.9112], ["O", 0.4274, 0.7706, 0.85], ["O", 0.0076, 0.9871, 0.9605], ["Hf", 0.3093, 0.6088, 0.8774], ["In", 0.1857, 0.0046, 0.9404], ["In", 0.3337, 0.497, 0.9405], ["O", 0.4069, 0.2765, 0.8646], ["O", 0.704, 0.9384, 0.8451], ["Hf", 0.2914, 0.5328, 0.7691], ["Hf", 0.6802, 0.0119, 0.707], ["O", 0.6764, 0.8196, 0.6353], ["Hf", 0.1907, 0.0133, 0.8177], ["O", 0.4618, 0.5623, 0.8572], ["In", 0.8419, 0.5162, 0.9318], ["O", 0.048, 0.3424, 0.6902], ["O", 0.2264, 0.3766, 0.8019], ["O", 0.3298, 0.6663, 0.6363], ["O", 0.4783, 0.6599, 0.9096], ["O", 0.1625, 0.3349, 0.6355], ["O", 0.1567, 0.6511, 0.6877], ["O", 0.6078, 0.0235, 0.7957], ["O", 0.2175, 0.6458, 0.7453], ["O", 0.1067, 0.1149, 0.7373], ["In", 0.1231, 0.8003, 0.8757], ["O", 0.1864, 0.8433, 0.9619], ["O", 0.3418, 0.1531, 0.6378], ["O", 0.3678, 0.1992, 0.8062], ["O", 0.0164, 0.6994, 0.9119], ["O", 0.2933, 0.9603, 0.8508], ["O", 0.4895, 0.4772, 0.962], ["In", 0.8211, 0.021, 0.8837], ["O", 0.8387, 0.3395, 0.9143], ["Hf", 0.2004, 0.3154, 0.7168], ["Hf", 0.8605, 0.7653, 0.8131], ["O", 0.6073, 0.1606, 0.8501], ["O", 0.8179, 0.5848, 0.7959], ["O", 0.514, 0.9899, 0.9598], ["Hf", 0.3593, 0.3594, 0.8293], ["O", 0.3453, 0.6794, 0.961], ["In", 0.4693, 0.0742, 0.776], ["O", 0.2821, 0.9154, 0.7935], ["O", 0.0138, 0.1598, 0.9062], ["O", 0.7717, 0.9948, 0.743], ["In", 0.3355, 0.8001, 0.7164], ["In", 0.0003, 0.3178, 0.9331], ["O", 0.1571, 0.8176, 0.638], ["Hf", 0.4467, 0.126, 0.8718], ["In", 0.6077, 0.4503, 0.7791], ["In", 0.6944, 0.3726, 0.7209], ["O", 0.332, 0.3345, 0.9139], ["O", 0.7165, 0.808, 0.795], ["Hf", 0.0502, 0.3322, 0.8266], ["O", 0.7288, 0.7014, 0.8457], ["Hf", 0.5281, 0.5568, 0.718], ["O", 0.5075, 0.8489, 0.6894], ["O", 0.83, 0.6602, 0.9608], ["Hf", 0.0004, 0.6688, 0.6639], ["In", 0.498, 0.691, 0.6598], ["O", 0.1774, 0.1783, 0.6841], ["Hf", 0.5072, 0.8416, 0.9321], ["In", 0.5918, 0.861, 0.7681], ["In", 0.9536, 0.0649, 0.7678], ["In", 0.6359, 0.6306, 0.8864], ["In", 0.0082, 0.1666, 0.6593], ["O", 0.111, 0.377, 0.7462], ["O", 0.8749, 0.4368, 0.7465], ["O", 0.1786, 0.5052, 0.9133], ["In", 0.4795, 0.3425, 0.6566], ["O", 0.1592, 0.3443, 0.9619], ["O", 0.6553, 0.9986, 0.9094], ["O", 0.4199, 0.7086, 0.7962], ["O", 0.511, 0.5139, 0.806], ["O", 0.0172, 0.9442, 0.7918], ["O", 0.975, 0.8129, 0.6877], ["Hf", 0.5693, 0.7356, 0.8294], ["O", 0.1335, 0.5441, 0.8005], ["O", 0.7986, 0.8306, 0.9], ["O", 0.1576, 0.1492, 0.842], ["O", 0.9965, 0.5052, 0.638], ["O", 0.8323, 0.0017, 0.6845], ["O", 0.9122, 0.1946, 0.8557], ["O", 0.5016, 0.1716, 0.9128], ["O", 0.4833, 0.676, 0.744], ["O", 0.0025, 0.5097, 0.9599], ["O", 0.8532, 0.6826, 0.6388], ["O", 0.6574, 0.336, 0.9601], ["In", 0.8026, 0.317, 0.6603], ["O", 0.3605, 0.4116, 0.7445], ["Hf", 0.1877, 0.2111, 0.8845], ["O", 0.031, 0.8248, 0.838], ["In", 0.1302, 0.9972, 0.7056], ["O", 0.5042, 0.9618, 0.7405], ["O", 0.4928, 0.5124, 0.6365], ["O", 0.6553, 0.3405, 0.6376], ["O", 0.8674, 0.4901, 0.6888], ["O", 0.5155, 0.0008, 0.6369], ["In", 0.8269, 0.8278, 0.9425], ["Hf", 0.741, 0.1279, 0.8278], ["Hf", 0.4945, 0.3315, 0.9349], ["O", 0.162, 0.6454, 0.8576], ["O", 0.6514, 0.8225, 0.9601], ["O", 0.5246, 0.374, 0.6986], ["O", 0.3456, 0.1736, 0.9615], ["O", 0.2898, 0.955, 0.6987], ["O", 0.5841, 0.2718, 0.7603], ["O", 0.3334, 0.7933, 0.9071], ["In", 0.9326, 0.4872, 0.7876], ["O", 0.207, 0.3918, 0.8599], ["O", 0.3438, 0.5012, 0.6911], ["In", 0.2757, 0.7545, 0.8196], ["O", 0.6544, 0.6949, 0.6876], ["In", 0.6732, 0.1688, 0.9356], ["In", 0.0396, 0.4925, 0.7201], ["In", 0.1799, 0.5002, 0.6599], ["O", 0.85, 0.1882, 0.6374], ["O", 0.9294, 0.1678, 0.8005], ["O", 0.6745, 0.5453, 0.7402], ["O", 0.871, 0.3464, 0.8201]]}, "definitions": "The barrier for holes is the channel's valence edge less the insulator's, and that for electrons is the insulator's conduction edge less the channel's. By our own rule, the glass's valence edge passes over one filled level for every 20 anions, which in oxides usually puts it 0.2 to 0.7 eV under the highest, and with nitrogen can put it further. Its conduction edge passes over up to as many empty levels that are spread over fewer than ten atoms.", "run_times": ["r²SCAN and HSE06 on the channel's crystal (4 atoms): 11 s on 16 vCPUs (Intel Xeon).", "melt, quench and vibrations of the glass with PET-MAD, 6 runs (108 atoms): 2,536 to 2,999 s each on 4 vCPUs (AMD EPYC).", "r²SCAN relaxation of the glass in the DFT code, 6 runs (108 atoms): 179 to 828 s each on 16 vCPUs (AMD EPYC, Intel Xeon).", "levels of the glass in the DFT code, once with HSE06 and twice with dielectric-dependent PBE0, 6 runs (108 atoms): 444 to 986 s each on 16 vCPUs (AMD EPYC, Intel Xeon).", "melt and quench of the insulator on the channel with PET-MAD, 10 runs (293 atoms): 1,024 to 2,036 s each on 16 vCPUs (AMD EPYC, Intel Xeon).", "r²SCAN relaxation of the stack in the DFT code, 10 runs (383 atoms): 410 to 1,141 s each on 16 vCPUs (AMD EPYC, Intel Xeon)."]}